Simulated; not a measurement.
{"formula": "GaP3O9", "space_group": "P2_1/c", "property": "surface energy and band edges", "of": {"face": "(1 0 0)", "termination": "2 O, with Ga at 0.35 Å beneath it as cut"}, "method": {"name": "r²SCAN on a slab, with HSE06 for the band edges that are marked so", "program": "dft", "known_error": "In our tests on ten faces, ionisation energies were on average 0.4 eV off in HSE06 and 0.8 in r²SCAN, and up to 1.1 and 1.7 too low (MgO), and seven faces' affinities 0.3 and 0.4 eV off on average, and up to 0.9 and 1.2; the surface energy is untested."}, "notes": ["The band edges are the crystal's own, and leave out the face's states in the gap.", "The cut breaks 3.2 Ga–O (1.94 Å) and 3.2 P–O (1.49 Å) bonds per nm², for the two new faces together.", "The slab is bare and stoichiometric. A learned potential (PET-OMat) chose its cut and starting positions, from which r²SCAN relaxed it, with its middle held. A reconstruction may have been missed.", "The remaining notes are on the crystal's structure and ground state.", "The gap in r²SCAN is typically 20 to 30% too narrow, by our tests."], "caution": "Some of these results are doubtful; see the notes after them.", "structure": {"cell": {"a": 6.204, "b": 15.243, "c": 8.303, "beta": 105.77}, "sites": [["Ga", "4e", 0.1179, 0.1377, 0.3779], ["P", "4e", 0.149, 0.0444, 0.7208], ["P", "4e", 0.2043, 0.1615, 0.0171], ["P", "4e", 0.413, 0.613, 0.207], ["O", "4e", 0.055, 0.0111, 0.34], ["O", "4e", 0.0635, 0.1535, 0.1356], ["O", "4e", 0.1609, 0.0748, 0.9057], ["O", "4e", 0.1745, 0.1221, 0.6188], ["O", "4e", 0.1801, 0.2385, 0.9052], ["O", "4e", 0.1967, 0.6599, 0.1425], ["O", "4e", 0.3702, 0.5142, 0.2545], ["O", "4e", 0.432, 0.1123, 0.4016], ["O", "4e", 0.4641, 0.1531, 0.1141]], "relaxed_in": "r²SCAN", "starting_structure": "a calculated one from the Materials Cloud three-dimensional crystals database, as copied in the data set Massive Atomic Diversity", "slab": {"atoms": 156, "thickness_A": 17.9, "surface_cell": {"a": 8.3, "b": 15.24, "gamma": 90.0}}}, "values": {"surface_energy_J_per_m2": 0.61, "ionisation_energy_eV": 8.51, "electron_affinity_eV": 2.28, "ionisation_energy_hse06_eV": 9.4, "electron_affinity_hse06_eV": 1.98, "gap_at_face_eV": 3.7, "filled_surface_states_above_valence_top_eV": 1.0, "empty_surface_states_below_conduction_bottom_eV": 1.53, "tensile_surface_stress_averaged_over_directions_N_per_m": 1.5, "outer_atoms_move_out_from_slab_middle_A": {"O": {"least": -0.3, "greatest": -0.01}}}, "ground_state": {"method": "r²SCAN", "program": "dft", "energy_above_hull_meV_per_atom": 0, "magnetic_order": "none"}, "notes_on_the_results": {"notes": ["Relaxing forms new P–O bonds of 1.55 Å in place of severed ones.", "It moves O atoms by up to 2.2 Å, so the values are of a face that has rearranged, and may no longer end as it was cut.", "The face's states suggest that broken P–O bonds are left dangling, and a face that rebonds can have a far lower energy and other band edges.", "The gap is wider than any in our tests, so the band edges may be off by more than in those.", "The surface stress isn't converged with thickness: a thinner slab gives 1.2 N/m."]}, "run_times": {"this_property": ["The learned potential PET-OMat, first guess at the structure, which DFT may not use (52 atoms): 14 s on 4 vCPUs (AMD EPYC).", "The learned potential PET-OMat, screening and relaxations of candidate slabs, 4 runs: from 3.8 min (at most 128 atoms, 1 face) to 14 min (at most 200 atoms, 6 faces) on 16 vCPUs (Intel Xeon), summing to 31 min.", "r²SCAN relaxation in a fixed cell, 6 runs (cell with vacuum): from 24 s (52 atoms, 6 k-points, 7 steps) to 93 s (156 atoms, 4 k-points, 7 steps) on 16 vCPUs (AMD EPYC), summing to 6.2 min.", "r²SCAN single point, 11 runs: from 14 s (52 atoms, 24 k-points) to 99 s (156 atoms, 8 k-points, cell with vacuum) on 16 vCPUs (AMD EPYC), summing to 7.0 min.", "r²SCAN single point (52 atoms, 4 k-points, cell with vacuum): 26 s on 4 vCPUs (AMD EPYC).", "r²SCAN single point with band energies, 5 runs: from 9 s (52 atoms, 10 k-points, bands at 1 k-point) to 4.4 min (156 atoms, 8 k-points, bands at 17 k-points, cell with vacuum) on 16 vCPUs (AMD EPYC), summing to 9.8 min.", "HSE06 single point with band energies (52 atoms, 10 k-points, bands at 1 k-point): 28 s on 32 vCPUs (AMD EPYC).", "HSE06 single point, 3 runs (cell with vacuum): from 47 s (52 atoms, 4 k-points) to 1.8 min (104 atoms, 2 k-points) on 16 vCPUs (AMD EPYC), summing to 4.2 min.", "Together these used 16 vCPU-hours.", "These runs were for 3 cuts of its faces together."]}}